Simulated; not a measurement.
{"formula": "PaS2I", "space_group": "Pmmn", "property": "relaxed structure and formation energy", "method": {"name": "r²SCAN+rVV10", "program": "dft", "known_error": "On compounds of Pa to Cm in our tests, with or without rVV10, it missed over 50 measured formation enthalpies by 0.07 to 0.08 eV per atom and 147 volumes by 2.2% on average. Its competing phases and elements may have used any of our builds. Put on one zero, their energies agreed within 0.13 meV per atom in nine of ten, but about one magnetic run in fifty ended in another state."}, "notes": ["The values with spin–orbit coupling rest on a further run, with no atom moved. All the others leave it out. With Pa to Cm we haven't tested the coupling's effect on the formation energy against measurement, and it can differ much between functionals and between programs.", "The hull is built from a list of measured and predicted phases of these elements, in the same method. Most of those were relaxed by a learned potential and then loosely by DFT, which in a few left the potential's cell as it was.", "In our tests the cohesive energies of Th to Cm missed by up to 1 eV per atom.", "Our list of phases has no other structure of this formula, so none was compared.", "Few compounds of Pa have been made, so a missing competing phase is likelier than usual.", "Protactinium has no stable isotope, so this crystal is radioactive.", "Its two gaps alone don't show whether spin–orbit coupling has inverted the bands.", "With spin–orbit coupling a gap in r²SCAN+rVV10 is usually too narrow, unless the bands are inverted, so it needn't be nearer the real one than the gap without."], "caution": "Some of these results are doubtful; see the notes after them.", "structure": {"origin_choice": 2, "cell": {"a": 4.202, "b": 6.655, "c": 8.534}, "sites": [["Pa", "2a", 0.25, 0.25, 0.1068], ["S", "4e", 0.25, 0.4993, 0.852], ["I", "2a", 0.25, 0.25, 0.4481]], "relaxed_in": "r²SCAN+rVV10", "before_relaxation": {"source": "a calculated one from the Alexandria database", "space_group": "Pmmn", "origin_choice": 2, "cell": {"a": 4.248, "b": 6.653, "c": 9.686}, "sites": [["Pa", "2a", 0.25, 0.25, 0.0952], ["S", "4e", 0.25, 0.5013, 0.8705], ["I", "2a", 0.25, 0.25, 0.3974]]}}, "values": {"formation_energy_eV_per_atom": -1.568, "energy_above_hull_meV_per_atom": 0, "cohesive_energy_eV_per_atom": 5.18, "band_gap_eV": 0.91, "gap_is_direct": false, "least_direct_gap_eV": 0.96, "density_g_per_cm3": 5.87, "volume_Å3_per_atom": 29.83, "magnetic_order": "none", "formation_energy_with_spin_orbit_eV_per_atom": -1.582, "band_gap_with_spin_orbit_eV": 0.62, "least_direct_gap_with_spin_orbit_eV": 0.63, "dimensions_of_bonding": 2, "is_polar": false, "nearest_neighbours_Å": {"Pa–S": 2.71, "Pa–I": 2.91}, "neighbours": {"Pa": "6 S (4 at 2.71 and 2 at 2.74 Å) and 1 I at 2.91 Å", "S": "3 Pa (2 at 2.71 and 1 at 2.74 Å)", "I": "1 Pa at 2.91 Å"}, "lowest_mixture_of_other_formulas": [{"formula": "Pa2S5", "space_group": "C2/c", "share_of_atoms": 0.7, "formation_energy_eV_per_atom": -1.776, "structure_is_from": "Alexandria"}, {"formula": "PaI5", "space_group": "P-1", "share_of_atoms": 0.3, "formation_energy_eV_per_atom": -1.032, "structure_is_by_analogy": true}], "energy_above_that_mixture_meV_per_atom": -14}, "notes_on_the_results": {"notes": ["DFT reaches this structure both by itself and after a learned potential has taken the relaxation's first steps. No distortion of lower symmetry was looked for, except any that an order of spins or orbitals brings, so the crystal may be unstable against one.", "The crystal's relaxation moved far from the starting structure.", "Through its 6 S and 1 I, Pa shares edges with 6 Pa.", "The strongest bonds, judged by their lengths, form layers, and the shortest contact between those is S–I at 3.83 Å.", "The formation energy is relative to tetragonal Pa, orthorhombic S₈ and solid I₂.", "No moments survive from a start with parallel spins.", "The band gap is indirect, from the zone-boundary point k = (0, 0, 0.5) to a point near k = (0.42, 0, 0.49). The least direct gap lies at the zone-boundary point k = (0, 0, 0.5). Here k is in the reciprocal axes of the conventional cell.", "At its size, the gap in r²SCAN+rVV10 is typically 20 to 40% too narrow, by our tests, and can be under half the real one."]}, "run_times": {"relaxation_and_ground_state": ["The learned potential PET-MAD, first guess at the structure, which DFT may not use (8 atoms): 13 s on 4 vCPUs (AMD EPYC).", "r²SCAN+rVV10 single point, 5 runs (8 atoms): from 12 s (48 k-points) to 24 s (192 k-points) on 4 vCPUs, summing to 90 s.", "r²SCAN+rVV10 relaxation, 2 runs (8 atoms): 9 s (168 k-points, 2 steps) and 12 s (90 k-points, 8 steps) on 16 vCPUs (AMD EPYC).", "r²SCAN+rVV10 relaxation, 3 runs (8 atoms): from 12 s (54 k-points, 2 steps) to 19 s (54 k-points, 5 steps) on 4 vCPUs (AMD EPYC), summing to 47 s.", "r²SCAN+rVV10 single point with band energies (8 atoms, 96 k-points, bands at 118 k-points): 7 s on 16 vCPUs (AMD EPYC).", "r²SCAN+rVV10 single point with band energies, 2 runs (8 atoms, 96 k-points): 13 s (bands at 17 k-points) and 17 s (bands at 37 k-points) on 4 vCPUs (Intel Xeon).", "r²SCAN+rVV10+SOC single point with band energies, 2 runs (8 atoms, 48 k-points): 9 s (with a search for the band edges over many further k-points) and 17 s (bands at 14 k-points) on 16 vCPUs (AMD EPYC).", "Together these used 26 vCPU-minutes."]}}